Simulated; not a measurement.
{"formula": "BiCuPdSe3", "space_group": "P2_12_12_1", "property": "point defect", "of": {"defect": "Se vacancy", "site": ["Se", "4a", 0.2284, 0.1331, 0.9124]}, "method": {"name": "DD-RSH-CAM supercell at one k-point, with the atoms held where r²SCAN left them after a search in PBEsol, and corrected for its size", "program": "VASP 6.6.1, with our DFT code for the band gap and the permittivities, our DFT code for the step to the valence-band top, and pydefect 0.10.1 for the correction", "known_error": "Seven anion vacancies' levels were 0.2 eV from measured ones on average. Any check of this hybrid's levels against measurement, here or in the notes, used r²SCAN's step from the supercell's highest filled level to the valence-band top. None was repeated with the hybrid's own step, which is used here. That step is calculated in our DFT code, and is taken to be the same in VASP."}, "notes": ["Only the nearest neighbours are listed, so longer bonds may be left out.", "The remaining notes are on the crystal's structure and ground state.", "r²SCAN puts Cu's and Ag's filled d levels too high, so such a compound's gap is typically 0.6 to 1.1 eV too narrow, and can close."], "caution": "Some of these results are doubtful; see the notes after them.", "values": {"host_band_gap_eV": 1.03, "stable_charges": [2, 0], "further_charges_may_be_stable": true, "transition_levels": [{"charges": "+2/0", "above_valence_band_eV": 0.27, "below_conduction_band_eV": 0.77}]}, "structure": {"cell": {"a": 5.125, "b": 8.054, "c": 13.437}, "sites": [["Bi", "4a", 0.0879, 0.1216, 0.1326], ["Cu", "4a", 0.0301, 0.1147, 0.4393], ["Pd", "4a", 0.0068, 0.6342, 0.7503], ["Se", "4a", 0.2284, 0.1331, 0.9124], ["Se", "4a", 0.2331, 0.6331, 0.9142], ["Se", "4a", 0.2463, 0.3822, 0.7026]], "relaxed_in": "r²SCAN", "starting_structure": "a measured one from the Crystallography Open Database"}, "ground_state": {"method": "r²SCAN", "program": "our DFT code", "energy_above_hull_meV_per_atom": 0, "magnetic_order": "none"}, "notes_on_the_results": {"notes": ["Those differ slightly, which adds to the error of any difference between the runs, and can by itself fail a check.", "Charges from +2 to 0 were calculated, in a supercell of 48 atoms whose images lie 9.5 Å apart. There, at one mean-value k-point, away from Γ, VASP relaxed nine defect structures with PBEsol, and then, with r²SCAN, the best at each charge that the defect held. A relaxation stops, often at its first step in the second functional, once it is predicted to gain under 4 meV more in the first or 8 meV in the second, and that gain is counted. One that runs out of steps may have up to 50 meV left. The size correction (after Kumagai and Oba) uses a static permittivity of 29 to 35 by axis, from our DFT code's perturbation theory with r²SCAN. That functional gives this crystal a direct gap of only 0.53 eV, so the permittivity is a rough one, from a coarse k-mesh that avoids the points of high symmetry. Of three sites it is on the one that is lowest at a charge of +2, by 0.06 and 0.60 eV in PBEsol. Its other charges were started only there, and on another site its levels may differ.", "VASP then ran DD-RSH-CAM on three of the defect's structures and on the perfect cell, with the atoms held. Those are the states that were stable in r²SCAN or might become so, and the hybrid hasn't tested any other charge. The valence-band top is the perfect cell's highest level, moved by DD-RSH-CAM's own step from its k-point to the true top, and the gap of 1.0 eV is DD-RSH-CAM's by our DFT code. These values leave out spin–orbit coupling, which narrows the ground state's gap by 0.09 eV. The step from the perfect cell's highest filled level to the valence-band top is 0.13 eV, by two DD-RSH-CAM runs in our DFT code on r²SCAN's structures: the perfect supercell at its one k-point, and the crystal's own cell on a k-mesh. Having only one k-point shifts that level, usually downwards through the exact exchange, and counting the step from it cancels that error. DD-RSH-CAM's share of exact exchange falls from 100% at short range to 4% at long range, which is the inverse of the crystal's electronic permittivity, and is half way between at 0.4 Å. Where a band edge is made of d levels whose shell isn't full, DD-RSH-CAM's gap can be far too wide: by 1 to 3 eV in the monoxides from MnO to NiO (Liu et al., 2020, J. Phys.: Condens. Matter 32, 015502). In our tests it is 0.7 eV too wide in TiO₂, whose shell is empty, and in LiCoO₂, whose cobalt has no moment, it is 6.5 eV where HSE06 gives 4.2. In our tests DD-RSH-CAM gives Cu₂O its measured gap, but makes those of CuCl, CuBr and CuI 0.5 to 0.8 eV too wide.", "As the Fermi level rises through the gap, the defect's charge goes from +2 to 0. (+2/0) lies 0.27 eV above the valence-band top and 0.77 eV below the conduction-band bottom. It takes more than one electron at once (negative U), and there the charge +1 lies 0.17 eV higher. No negative state was found to be stable in the gap.", "Counting from the valence-band top, the study from r²SCAN's energies, in HSE06's gap of 1.0 eV, has (+1/0) at 0.29 eV. That puts (+1/0) 0.71 eV below HSE06's conduction-band bottom.", "At a charge of +2, one Cu atom nearby moves 1.0 Å away from the site, and then has 3 Se at 2.29 to 2.32 Å. At a charge of 0, one Bi atom nearby moves 1.0 Å towards the site, and then has 2 Se at 2.68 to 2.92 Å and 2 Pd at 2.93 to 3.27 Å.", "No run was made at a negative charge, since the search stops where PBEsol shows no level of the defect's own for more electrons, so such a state isn't ruled out. That near the valence-band top, and at so high a charge, (+2/0) may not lie in the gap at all, given the error of the correction for the cell's size.", "The remaining notes are on the crystal's structure and ground state.", "The ground state's band edges weren't searched for again with spin–orbit coupling, so its gap with that may be too wide."]}, "run_times": {"this_property": ["Our DFT code, r²SCAN DFPT permittivity and Born charges with their ground state (24 atoms, 72 k-points, 200-point k-mesh for the density and further k-points of its own for the field's response): 13 min on 16 vCPUs (AMD EPYC).", "Our DFT code, RPA@r²SCAN dielectric matrix at one q-point with its ground state (24 atoms, 2 k-points, 2,314 empty bands, 100 eV screening cutoff): 81 s on 16 vCPUs (AMD EPYC).", "Our DFT code, DD-RSH-CAM single point (24 atoms, 30 k-points): 6.5 min on 32 vCPUs (AMD EPYC).", "Our DFT code, DD-RSH-CAM's screened stand-in single point with band energies (24 atoms, 30 k-points, bands at 9 k-points): 13 min on 32 vCPUs (AMD EPYC).", "Our DFT code, HSE06 single point with band energies (24 atoms, 30 k-points, bands at 9 k-points): 12 min on 32 vCPUs (AMD EPYC).", "Our DFT code, r²SCAN single point with band energies (24 atoms, 54 k-points, bands at 4 k-points): 23 s on 16 vCPUs (AMD EPYC).", "Our DFT code, r²SCAN DFPT permittivity and Born charges with their ground state (24 atoms, 30 k-points): 36 min on 16 vCPUs (AMD EPYC).", "Our DFT code, r²SCAN DFPT Γ-point phonons with their ground state (24 atoms, 30 k-points): 6.2 h on 16 vCPUs (AMD EPYC).", "pydefect, finite-size charge corrections, 10 runs: 2 to 4 s each on 4 vCPUs, summing to 26 s.", "Our DFT code, DD-RSH-CAM single point of the perfect supercell for the step to the valence-band top (48 atoms, 1 k-point): 19 s on 16 vCPUs (Intel Xeon).", "Our DFT code, DD-RSH-CAM single point with band edges for the step to the valence-band top (24 atoms, 30 k-points): 1.9 min on 16 vCPUs (Intel Xeon).", "Its runs, timed or not, include those on the perfect crystal, and the semilocal search for the defect's structures."]}}